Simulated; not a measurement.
{"formula": "GaAlSb2", "space_group": "P-4m2", "property": "a dopant's or impurity's charge states, levels and formation energy", "of": {"defect": "Er on Al's site"}, "series": ["Guests on Al's site in GaAlSb2 (P-4m2)", "Er on Al's site in different crystals"], "results": {"r²SCAN+rVV10": {"method": {"name": "r²SCAN+rVV10 supercell at one k-point, searched from several starting structures in PBEsol, corrected for its size, and set against HSE06's band edges, with the energies of the states that are stable or nearly so from a larger supercell of 96 atoms at four k-points, with the 4f electrons of Er held in the core, as many as Er³⁺ has", "program": "VASP 6.6.1 for the supercells and the alignment of the band edges, and our DFT code for the host's permittivities, gap in HSE06 and competing phases, with our own scripts for the search, the relaxations and the size correction", "known_error": "As it's run here, against 16 measured levels of s and p elements on a site (12 in Si or Ge), this method was 0.09 eV off on average, or 7% of the gap (34% at worst), where guessing mid-gap is 31% off. That passed our mark. It gave no value for 2 more. The tests of the method as it's run here weren't blind: the calculation, and our rules for which values count, were refined after results on those cases had been seen, though nothing was fitted to them. Any level at which the 4f shell of Er gains or loses an electron is missing, and so is any charge that needs one. Formation energies were checked only for 8 interstitial 3d metals in Si, and were 0.43 eV (16%) from measured ones on average, and mostly too low.", "formation_energies": "They are VASP's, all raised by 0.01 eV, which is our DFT code's difference from it on single points at a charge of 0, each with its own elements. That is because VASP's PAW files here are lighter."}, "values": {"host_band_gap_in_HSE06_eV": 1.09, "stable_charges": [0], "transition_levels": [], "formation_energy_with_fermi_level_at_valence_band_top_eV": {"+2": 2.89, "0": 2.16, "-1": 3.88}, "formation_energy_with_fermi_level_in_mid_gap_eV": 2.16, "growth_for_these_energies": {"favours_the_defect": "most", "chemical_potentials_from_elements_at_0_K_eV": {"Er": -2.23, "Al": -0.06}, "in_equilibrium_with": ["solid AlSb from the Materials Project", "solid ErSb from the Materials Project"]}}, "bader_charges": {"method": "Bader's partition of r²SCAN+rVV10's density in our DFT code, on VASP's structures and spins, in units of e. They are usually much smaller than formal charges.", "by_the_cell's_charge": {"0": {"guest": 1.6, "atom_that_it_replaces": 1.84, "nearest_neighbours": [{"element": "Sb", "count": 4, "mean_charge": -1.1, "in_the_perfect_crystal": -1.12}]}}}, "second_code": {"method": "Our DFT code repeated the stable states in r²SCAN+rVV10 as single points on VASP's structures and spins, with its own PAW files and its own energies of the elements. It then searched each for a lower electronic state, with the spin free and the atoms held. The structures, the band edges, any change in a larger supercell and any hydrogen-like estimate are taken from the first calculation, so those aren't checked.", "formation_energy_from_the_elements_in_mid_gap": {"VASP_eV": -0.02, "dft_eV": -0.01}, "search_by_charge": {"0": "It found no state more than 0.05 eV lower."}}}, "HSE06": {"method": {"name": "HSE06 supercell at one k-point, with the atoms relaxed from where r²SCAN+rVV10 left them after a search in PBEsol, and corrected for its size, with r²SCAN+rVV10's changes of energy in a larger supercell of 96 atoms at four k-points, with the 4f electrons of Er held in the core, as many as Er³⁺ has", "program": "Our DFT code, after the semilocal runs in VASP 6.6.1, with our own scripts for the search, the relaxations and the size correction", "known_error": "As it's run here, against 18 measured levels of s and p elements on a site (13 in Si or Ge), this method was 0.08 eV off on average, or 9% of the gap (36% at worst), and mostly too high, where guessing mid-gap is 32% off. That passed our mark. The tests of the method as it's run here weren't blind: the calculation, and our rules for which values count, were refined after results on those cases had been seen, though nothing was fitted to them. Any level at which the 4f shell of Er gains or loses an electron is missing, and so is any charge that needs one."}, "values": {"host_band_gap_eV": 1.09, "stable_charges": [0], "transition_levels": []}}, "DD-RSH-CAM": {"method": {"name": "DD-RSH-CAM supercell at one k-point, with the atoms relaxed from where r²SCAN+rVV10 left them after a search in PBEsol, and corrected for its size, with r²SCAN+rVV10's changes of energy in a larger supercell of 96 atoms at four k-points, with the 4f electrons of Er held in the core, as many as Er³⁺ has", "program": "Our DFT code, after the semilocal runs in VASP 6.6.1, with our own scripts for the search, the relaxations and the size correction", "known_error": "As it's run here, against 16 measured levels of s and p elements on a site (13 in Si or Ge), this method was 0.10 eV off on average, or 10% of the gap (42% at worst), and mostly too high, where guessing mid-gap is 31% off. That passed our mark. It gave no value for 2 more. The tests of the method as it's run here weren't blind: the calculation, and our rules for which values count, were refined after results on those cases had been seen, though nothing was fitted to them. Any level at which the 4f shell of Er gains or loses an electron is missing, and so is any charge that needs one."}, "values": {"host_band_gap_eV": 1.16, "stable_charges": [0], "transition_levels": []}}}, "agreement": "The functionals r²SCAN+rVV10, HSE06 and DD-RSH-CAM agree that this defect stays neutral, with no donor or acceptor level. These results aren't independent: the hybrids start from r²SCAN+rVV10's structures and spins, or from each other's, and try no other charge, and r²SCAN+rVV10 takes HSE06's band edges.", "formation_energy_from_the_elements_in_mid_gap": {"about": "The guest comes from its element at 0 K, and any atom that it replaces returns to its own, so no compound limits their chemical potentials. The Fermi level is in the middle of HSE06's gap, and each method has its own lowest charge there. The elements have r²SCAN's structures and magnetic orders in each method, but for weak moments and moves worth under 0.05 eV, and any change that r²SCAN found in a larger supercell is added in each. Unless it's noted otherwise, the r²SCAN and rev-vdW-DF2 values are VASP's, shifted by our DFT code's difference from it on single points in r²SCAN. The HSE06 value comes from the same code and supercells as its levels, with no dispersion forces. The rev-vdW-DF2 value comes from single points in VASP on r²SCAN's structures and spins, at each charge within 0.5 eV of the lowest in r²SCAN. HSE06's and rev-vdW-DF2's formation energies haven't been checked against measurements. The 4f electrons of Er are held in the core, in the metal too, which may move all these values alike by some tenths of an eV.", "r²SCAN+rVV10": {"program": "VASP, shifted towards our DFT code", "charge": 0, "energy_eV": -0.01}, "HSE06": {"program": "our DFT code", "charge": 0, "energy_eV": 0.09, "by_charge_with_fermi_level_at_valence_band_top_eV": {"0": 0.09}}, "rev-vdW-DF2": {"program": "VASP, shifted towards our DFT code", "charge": 0, "energy_eV": 0.36}, "agreement": {"on_the_sign": "too near zero to tell", "spread_eV": 0.37, "spread_as_percent_of_the_mean_size": 241}}, "explaining_quantities": {"about": "These are for the first supercell, and the charges that came out stable, except those whose energy is only an estimate. Each functional relaxes from the last one's structure, and stops once it's predicted to gain under 8 meV more (16 in r²SCAN, after its first step), so distances may be a few hundredths of an Å off its own minimum, or still the last one's. One k-point can split bonds that should be equal, by as much as 6% for a soft centre in a narrow gap, and so a splitting of that size doesn't show a real distortion. A guest's move off its site may be false too. Orbitals are Kohn–Sham ones at the supercell's one k-point, which misses the band edges, and count from that functional's own valence-band top with no correction for the cell's charge, so they aren't transition levels. The nearest atoms needn't all be bonded.", "host_band_edges_on_r²SCAN+rVV10's_structure_with_the_mean_potentials_aligned": {"r²SCAN+rVV10": {"valence_band_top_eV": 0.0, "conduction_band_bottom_eV": 0.73}, "HSE06": {"valence_band_top_eV": -0.23, "conduction_band_bottom_eV": 0.86}}, "host_static_permittivity_in_r²SCAN_principal_values": [13.6, 13.6, 13.6], "r²SCAN+rVV10": {"moments_and_shares": "within VASP's atomic spheres", "nearest_atoms_of_the_replaced_atom_Å": {"Sb": [2.66, 2.66, 2.66, 2.66]}, "by_charge": {"0": {"no_atom_moved_in_this_functional": true, "nearest_atoms_Å": {"Sb": [2.89, 2.89, 2.9, 2.9]}, "guest_off_its_site_Å": 0.03, "largest_move_of_a_host_atom_Å": 0.26, "the_cell's_moment_μB": 0, "highest_filled_orbital": {"eV": -0.2, "percent_on_the_guest": 8}, "lowest_empty_orbital": {"eV": 1.3, "percent_on_the_guest": 29}}}}, "HSE06": {"moments_and_shares": "Hirshfeld's and Voronoi's, in our DFT code", "nearest_atoms_of_the_replaced_atom_Å": {"Sb": [2.65, 2.65, 2.66, 2.66]}, "by_charge": {"0": {"nearest_atoms_Å": {"Sb": [2.92, 2.92, 2.93, 2.93]}, "guest_off_its_site_Å": 0.03, "largest_move_of_a_host_atom_Å": 0.3, "the_cell's_moment_μB": 0, "highest_filled_orbital": {"eV": -0.23, "percent_on_the_guest": 4}, "lowest_empty_orbital": {"eV": 1.69, "percent_on_the_guest": 12}}}}, "DD-RSH-CAM": {"moments_and_shares": "Hirshfeld's and Voronoi's, in our DFT code", "nearest_atoms_of_the_replaced_atom_Å": {"Sb": [2.65, 2.65, 2.65, 2.65]}, "by_charge": {"0": {"nearest_atoms_Å": {"Sb": [2.91, 2.91, 2.92, 2.92]}, "guest_off_its_site_Å": 0.03, "largest_move_of_a_host_atom_Å": 0.29, "the_cell's_moment_μB": 0, "highest_filled_orbital": {"eV": -0.23, "percent_on_the_guest": 4}, "lowest_empty_orbital": {"eV": 1.68, "percent_on_the_guest": 13}}}}}, "structure": {"host": {"relaxed_in": "r²SCAN+rVV10", "relaxed_by": "our DFT code", "cell": {"a": 4.338, "c": 6.129}, "sites": [["Ga", "1a", 0, 0, 0], ["Al", "1c", 0.5, 0.5, 0.5], ["Sb", "2g", 0, 0.5, 0.2487]], "starting_structure": "an ordered model of a disordered alloy, made by putting other elements into a structure from the Materials Project or the Crystallography Open Database and relaxing it with the learned potential PET-OMat"}, "defect_in_r²SCAN+rVV10": {"supercell_vectors_Å": [[-4.338, -8.677, -6.129], [4.338, -8.677, 6.129], [-8.677, 4.338, 6.129]], "the_16_nearest_atoms_from_the_guest_by_charge_Å": {"0": [["Sb", -0.01, -2.35, 1.68], ["Sb", 0.01, 2.34, 1.69], ["Sb", 2.33, -0.01, -1.72], ["Sb", -2.33, -0.02, -1.72], ["Al", -0.01, 4.32, -0.03], ["Al", 0.03, -4.34, -0.02], ["Al", 4.35, 0.01, -0.01], ["Al", -4.38, -0.03, -0.07], ["Ga", 2.21, -2.21, 3.09], ["Ga", -2.22, 2.2, 3.1], ["Ga", -2.22, -2.22, 3.11], ["Ga", 2.22, 2.23, 3.11], ["Ga", -2.22, 2.18, -3.15], ["Ga", 2.2, 2.19, -3.16], ["Ga", 2.2, -2.22, -3.15], ["Ga", -2.23, -2.22, -3.16]]}}}, "notes": {"on all the methods": ["Charges from +2 to −4 were calculated, in a supercell of 48 atoms whose images lie 11.5 Å apart. There, at one mean-value k-point, away from Γ, VASP relaxed 37 defect structures with PBEsol, and then, with r²SCAN+rVV10, the best at each charge that the defect held. A relaxation stops, often at its first step in the second functional, once it is predicted to gain under 4 meV more in the first or 8 meV in the second (16 after its first step), and that gain is counted. One that runs out of steps may have up to 50 meV left. The size correction (after Kumagai and Oba) uses a static permittivity of 13.6. Of the structures in PBEsol, 4 began from random distortions, at a charge of 0. Where PBEsol left other forms near the best there, the lowest few were relaxed in r²SCAN+rVV10 too. Last, three in PBEsol began from the best structure of a nearby charge. That stage found no clearly lower state that is counted. Since the first supercell's size can decide between close structures, one more of them, at a charge of 0, was relaxed in r²SCAN+rVV10 in a larger one too. No clearly lower state came of that.", "The 4f electrons of Er are held in the core, so any band edge, level or trapping that they would bring is left out.", "An electron that might trap itself beside it wasn't sought.", "Only the nearest neighbours are listed, so longer bonds may be left out.", "Every value leaves out spin–orbit coupling, which in r²SCAN+rVV10 narrows the host's gap by 0.21 eV (28%).", "The host was relaxed with its symmetry kept. On a coarser k-mesh that both codes took, VASP's gap with the supercell's PAW files differs from our DFT code's in HSE06 by +0.032 eV (+2.9%), and in DD-RSH-CAM by +0.132 eV (+11.2%). The conduction-band bottom is set by our DFT code's gap, so depths below it from VASP's cells would change by as much against VASP's own.", "DD-RSH-CAM's share of exact exchange comes from the electronic permittivity in r²SCAN, and wasn't made self-consistent. Fitted to the screening in the random-phase approximation on r²SCAN's bands, its inverse range is 1.15 Å⁻¹.", "The search can still miss a lower structure. In 91 settled defects of a random sample, twelve further random starting structures at each charge that they held lowered the least energy at some Fermi level by over 0.1 eV in 11, in r²SCAN's first supercell. The median of those falls was 0.4 eV (17% of the gap), and the largest 1.9 eV. Counting unstable charges too, 27 of 424 states fell by over 0.1 eV. This record's values include no such further random structures.", "To scale any error here, 0.1 eV is 9.1% of this crystal's gap in HSE06. The tests and other runs of ours that the methods' notes cite mostly used earlier builds of the programs."], "on r²SCAN+rVV10": ["Aligned by the mean electrostatic potential, HSE06's valence-band top lies 0.23 eV below r²SCAN+rVV10's, and its conduction-band bottom 0.13 eV above r²SCAN+rVV10's, whose gap is 0.73 eV with the supercell's settings. Unless it is said below, a deep level stays put while those edges move, so its depth changes by that edge's shift.", "With r²SCAN+rVV10, VASP also relaxed the states that are stable or nearly so in a larger supercell, of 96 atoms whose images lie 15.0 Å apart, and corrected them likewise. That changed their energies by +0.05 eV at 0. In that cell they and the perfect crystal were last relaxed with four k-points in place of one, which by itself changed their energies by up to 0.02 eV. The results include those changes, while the structures are the first cell's. Any other charge takes the change of the nearest one that was repeated. Counting from the valence-band top, the first cell alone gave no level in the gap.", "The defect is neutral at every Fermi level, with no level in the gap. No positive state was found to be stable in the gap (though the crossing (+2/0) lies only 0.37 eV inside the valence band).", "At a charge of 0, it has 4 Sb at 2.89 Å, where Al had 4 Sb at 2.66 Å.", "At a charge of +2 it or the atoms near it can rearrange, but the best such structure that was found misses being stable by 0.73 eV where it comes nearest: it has 4 Sb at 2.89 to 3.03 Å, where Al had 4 Sb at 2.66 Å, and lies 0.7 Å off the site.", "These energies put the crystal 4 meV per atom above its competing phases of other formulas, which is within the functional's error, so it is taken as level with them, which narrows the chemical potentials' range or fixes them.", "With the Fermi level at the valence-band top, the formation energy is 5.82 eV at a charge of −2, 7.99 eV at −3 and 10.23 eV at −4. By these runs those charges are never stable, and in a larger cell the defect may not keep them.", "At a charge of −1, where it isn't stable, the last carriers may be the band's own, which only so small a cell holds near the defect.", "The chemical potentials rest on energies at 0 K in r²SCAN+rVV10, by our DFT code, of the elements, the host and any competing phases, each relaxed within its symmetry and searched for lower magnetic states in small cells. Those phases were picked from lists of known and predicted crystals by earlier calculations and learned potentials' estimates, so one may have been missed. Unmeasured cells that seem to be only the host with a little of the guest weren't counted.", "The formation energy depends only on the difference between the two chemical potentials, and other pairs may give the same.", "In our DFT code's runs too the 4f electrons of Er were held in the core, which can put a potential that is counted from the metal some tenths of an eV off."], "on HSE06": ["Our DFT code then relaxed the perfect cell and six of the defect's structures in HSE06, on the same lattice but without dispersion forces. The perfect cell's atoms moved by up to 0.01 Å, which gained 0.00 eV, and the defect's structures were given the same moves beforehand. The valence-band top and the gap of 1.09 eV are HSE06's by our DFT code for the crystal's own cell, whose atoms were relaxed likewise, but on a k-mesh and with its symmetry kept. That hardly changed the gap.", "At each structure's end our DFT code searched for a lower electronic state, with the net spin free. The atoms were held in that search, so it can miss a state that is lower only once they have moved. For the states that count it found none more than 0.03 eV lower.", "With r²SCAN+rVV10, VASP also relaxed the states that are stable or nearly so in a larger supercell, of 96 atoms whose images lie 15.0 Å apart, and corrected them likewise. That changed their energies by +0.05 eV at 0. In that cell they and the perfect crystal were last relaxed with four k-points in place of one, which by itself changed their energies by up to 0.02 eV. HSE06 wasn't run in that cell, and its energies at those charges are given the same changes. Any other charge takes the change of the nearest one that was repeated.", "The defect is neutral at every Fermi level, with no level found in the gap. No positive state was found to be stable in the gap (though the crossing (+2/0) lies only 0.31 eV inside the valence band). No negative state was found to be stable in the gap.", "Counting from the valence-band top, the study from r²SCAN+rVV10's energies, in the same gap, has no level in the gap.", "At a charge of 0, it has 4 Sb at 2.93 Å, where Al had 4 Sb at 2.66 Å.", "At a charge of +2 it can rearrange, but the best such structure that was found misses being stable by 0.63 eV where it comes nearest: it has 4 Sb at 2.92 to 3.02 Å, where Al had 4 Sb at 2.66 Å, and lies 0.6 Å off the site.", "The defect's own relaxation in HSE06 gained 0.02 eV at +2, 0.01 eV at 0, 0.01 eV at −1, 0.02 eV at −2, 0.01 eV at −3 and 0.01 eV at −4."], "on DD-RSH-CAM": ["Our DFT code then relaxed the perfect cell and six of the defect's structures in DD-RSH-CAM, on the same lattice but without dispersion forces. The perfect cell's atoms moved by up to 0.02 Å, which gained 0.02 eV, and the defect's structures were given the same moves beforehand. The valence-band top and the gap of 1.16 eV are DD-RSH-CAM's by our DFT code for the crystal's own cell, whose atoms were relaxed likewise, but on a k-mesh and with its symmetry kept. That narrowed the gap by 0.01 eV. DD-RSH-CAM's share of exact exchange falls from 100% at short range to 8% at long range, which is the inverse of the crystal's electronic permittivity, and is half way between at 0.4 Å.", "At each structure's end our DFT code searched for a lower electronic state, with the net spin free. The atoms were held in that search, so it can miss a state that is lower only once they have moved. For the states that count it found none more than 0.03 eV lower.", "With r²SCAN+rVV10, VASP also relaxed the states that are stable or nearly so in a larger supercell, of 96 atoms whose images lie 15.0 Å apart, and corrected them likewise. That changed their energies by +0.05 eV at 0. In that cell they and the perfect crystal were last relaxed with four k-points in place of one, which by itself changed their energies by up to 0.02 eV. DD-RSH-CAM wasn't run in that cell, and its energies at those charges are given the same changes. Any other charge takes the change of the nearest one that was repeated.", "The defect is neutral at every Fermi level, with no level found in the gap. No positive state was found to be stable in the gap (though the crossing (+2/0) lies only 0.24 eV inside the valence band). No negative state was found to be stable in the gap (though the crossing (0/−1) lies only 0.44 eV inside the conduction band).", "Counting from the valence-band top, the study from r²SCAN+rVV10's energies, in HSE06's gap of 1.1 eV, has no level in the gap.", "At a charge of 0, it has 4 Sb at 2.91 Å, where Al had 4 Sb at 2.65 Å.", "At a charge of +2 it can rearrange, but the best such structure that was found misses being stable by 0.48 eV where it comes nearest: it has 4 Sb at 2.93 to 3.03 Å, where Al had 4 Sb at 2.65 Å, and lies 0.7 Å off the site.", "The defect's own relaxation in DD-RSH-CAM gained 0.02 eV at +2, 0.02 eV at 0, 0.02 eV at −1, 0.02 eV at −2, 0.01 eV at −3 and 0.01 eV at −4."]}, "run_times": ["HSE06 single point, with a search for lower states, in our DFT code (48 atoms): 212 s on 8 vCPUs (AMD EPYC).", "HSE06 relaxation, with a search for lower states, in our DFT code, 7 runs (48 atoms): 176 to 760 s each on 8 vCPUs (AMD EPYC, Intel Xeon).", "HSE06 band edges of the host in our DFT code, 2 runs (4 atoms): 11 to 14 s each on 16 vCPUs (Intel Xeon).", "HSE06 relaxation of the host's own cell in our DFT code (4 atoms): 20 s on 8 vCPUs (Intel Xeon).", "DD-RSH-CAM single point, with a search for lower states, in our DFT code (48 atoms): 269 s on 8 vCPUs (AMD EPYC).", "DD-RSH-CAM relaxation, with a search for lower states, in our DFT code, 7 runs (48 atoms): 201 to 1,405 s each on 8 vCPUs (AMD EPYC, Intel Xeon).", "DD-RSH-CAM band edges of the host in our DFT code, 2 runs (4 atoms): 16 s each on 16 vCPUs (Intel Xeon).", "DD-RSH-CAM relaxation of the host's own cell in our DFT code (4 atoms): 11 s on 8 vCPUs (AMD EPYC).", "HSE06 single point of a reference in our DFT code, 2 runs (1 to 2 atoms): 11 to 21 s each on 8 vCPUs (AMD EPYC).", "r²SCAN+rVV10 single point, with a search for lower states, in our DFT code, 2 runs (48 atoms): 54 to 166 s each on 8 vCPUs (AMD EPYC, Intel Xeon).", "r²SCAN+rVV10 single point of a reference in our DFT code, 2 runs (1 to 2 atoms): 3 to 5 s each on 8 vCPUs (AMD EPYC)."]}